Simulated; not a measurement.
{"formula": "ZnVO3", "space_group": "C2/c", "property": "Bader charges", "method": {"name": "r²SCAN+U (U = 1 eV on V), with Bader's analysis of the density", "program": "our DFT code", "known_error": "In our tests on over 100 crystals, our DFT code's and VASP's mean charges of an element differed by 0.01 e in the median, and by about 0.3 e at most, in perchlorates, where our DFT code's match a calculation with all the electrons."}, "notes": ["Sites are numbered by element in the order of the structure's list, and are given only where an element's atoms differ by 0.05 e or more.", "A Bader charge is not an oxidation state: in a salt it's usually smaller, and in an alloy it also counts how the atoms share the space.", "Our own script averages the atoms' charges, and gives any maximum of the density on a bond between two like atoms of a non-metal or metalloid to those atoms.", "The remaining notes are on the crystal's structure and ground state.", "r²SCAN+U can choose the wrong magnetic order, or give one to a crystal that really has none.", "A U can give moments to a compound with one d electron that really has none, as it does the metal SrVO₃, and VO₂, whose ions really pair."], "caution": "The crystal's structure or ground state is in some doubt; see the notes after the results.", "structure": {"cell": {"a": 9.788, "b": 8.61, "c": 5.163, "beta": 97.43}, "sites": [["Zn", "8f", 0.1984, 0.0951, 0.3074], ["V", "4e", 0, 0.4028, 0.25], ["V", "4e", 0, 0.7772, 0.25], ["O", "8f", 0.1011, 0.256, 0.1014], ["O", "8f", 0.1015, 0.4165, 0.6102], ["O", "8f", 0.1309, 0.1016, 0.647]], "relaxed_in": "r²SCAN+U (U = 1 eV on V)", "starting_structure": "a calculated one from the Alexandria database"}, "values": {"mean_charges_e": {"Zn": 1.36, "V": 2.21, "O": -1.19}, "charges_of_unlike_sites_e": {"O1": -1.15, "O2": -1.25, "O3": -1.17}, "mean_basin_volumes_Å3": {"Zn": 10.2, "V": 7.0, "O": 12.2}}, "ground_state": {"method": "r²SCAN+U", "program": "our DFT code", "energy_above_hull_meV_per_atom": 29, "magnetic_order": "ferromagnetic", "kind_of_order_is_decided_in_this_method": false}, "notes_on_the_results": {"notes": ["The remaining notes are on the crystal's structure and ground state.", "Another structure of this formula, one built by analogy with a form of MgVO₃, in space group Cmcm, lies 24 meV per atom below the crystal.", "The magnetic order is undecided, since the lowest states are too close to rank with confidence.", "The gap depends on the order: in r²SCAN+U and on the same k-points, another state, with opposed spins and no net moment, has a gap that is 0.09 eV wider."]}, "run_times": {"this_property": ["Our DFT code, r²SCAN+U single point with Bader charges (20 atoms, 180 k-points, spin-polarised): 31 s on 16 vCPUs (AMD EPYC)."]}}